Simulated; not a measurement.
{"formula": "La2Pt5Ge", "space_group": "Cm", "property": "plasma frequency and Fermi velocity", "method": {"name": "r²SCAN", "program": "The DFT code and BoltzTraP2 26.3.1", "known_error": "In our tests on 28 metals, its plasma frequencies missed the measured ones by 13% in the median and were mostly too high, most of all in the magnets Fe and FeSn, at 1.7 and 2.6 times the measured."}, "notes": ["BoltzTraP2 interpolated the bands from 913 irreducible k-points. The sums over the Fermi surface are at 300 K, without spin–orbit coupling. The plasma frequency is Drude's, unscreened. All electrons are taken to have one mean free path λ, which isn't calculated. Correlations that make electrons heavier are left out."], "structure": {"cell": {"a": 10.317, "b": 5.655, "c": 6.782, "beta": 120.96}, "sites": [["La", "2a", 0, 0, 0], ["La", "2a", 0.4516, 0, 0.3985], ["Pt", "2a", 0.0135, 0, 0.5325], ["Pt", "4b", 0.2259, 0.2436, 0.9111], ["Pt", "4b", 0.2402, 0.2452, 0.5123], ["Ge", "2a", 0.7488, 0, 0.2181]], "relaxed_in": "r²SCAN", "starting_structure": "a calculated one from the Alexandria database"}, "values": {"plasma_frequency_eV": 3.79, "rms_fermi_velocity_1e5_m_per_s": 5.43, "resistivity_times_mean_free_path_1e-16_ohm_m2": 20.1, "lowest_plasma_frequency_eV": 2.61, "highest_plasma_frequency_eV": 4.71, "resistivity_times_mean_free_path_along_best_axis_1e-16_ohm_m2": 14.4, "resistivity_times_mean_free_path_along_worst_axis_1e-16_ohm_m2": 35.3}, "ground_state": {"method": "r²SCAN", "program": "dft", "energy_above_hull_meV_per_atom": 74, "magnetic_order": "none"}, "notes_on_the_results": {"notes": ["The plasma frequency is 4.71 eV at 8° from c, 3.75 along b and 2.61 at 8° from the normal to the bc plane, with a root mean square of 3.79. On their own k-mesh, these sums have 0.39 states per eV and atom at the Fermi level.", "The resistivity times λ is 14.4 × 10⁻¹⁶ Ω m² at 9° from c, 19.5 along b and 35.3 at 9° from the normal to the bc plane, with a harmonic mean of 20.1."]}, "run_times": {"this_property": ["r²SCAN single point with band energies, 5 runs (8 atoms, 288 k-points): from 12 s (bands at 129 k-points) to 35 s (bands at 913 k-points) on 16 vCPUs (AMD EPYC), summing to 2.1 min.", "BoltzTraP2, band interpolation and Boltzmann transport, 3 runs (8 atoms, 4 bands): from 8 s (129 irreducible k-points) to 11 s (913 irreducible k-points) on 4 vCPUs (AMD EPYC), summing to 28 s.", "Together these used 35 vCPU-minutes."]}}